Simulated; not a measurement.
{"formula": "Pt4Au", "space_group": "R-3m", "property": "relaxed structure and formation energy", "method": {"name": "r²SCAN", "program": "dft", "known_error": "On alloys and other crystals with few anions or none in our tests, it missed measured formation enthalpies by 0.05 eV per atom and volumes by 1.5% on average. Its competing phases and elements may have used any of our builds. Put on one zero, their energies agreed within 0.13 meV per atom in nine of ten, but about one magnetic run in fifty ended in another state."}, "notes": ["A learned potential took the relaxation's first steps, and DFT finished it. No distortion of lower symmetry was looked for, except any that an order of spins or orbitals brings, so the crystal may be unstable against one.", "The values with spin–orbit coupling rest on a further run, with no atom moved. All the others leave it out.", "The hull is built from a list of measured and predicted phases of these elements, in the same method. Most of those were relaxed by a learned potential and then loosely by DFT, which in a few left the potential's cell as it was.", "In our tests the cohesive energies of 22 transition metals missed by 0.4 eV per atom on average, and a compound carries its elements' errors in proportion.", "The states at the Fermi level are averaged over about 0.1 eV.", "A label such as Pt1 counts that element's sites, in the structure's order.", "The formation energy is relative to fcc Pt and fcc Au.", "Our list of phases has no other structure of this formula, so none was compared."], "caution": "Some of these results are doubtful; see the notes after them.", "values": {"formation_energy_eV_per_atom": 0.025, "energy_above_hull_meV_per_atom": 25, "cohesive_energy_eV_per_atom": 5.2, "band_gap_eV": 0.0, "states_at_fermi_level_per_eV_per_atom": 1.47, "unenhanced_sommerfeld_coefficient_mJ_per_K2_per_mol_of_atoms": 3.46, "density_g_per_cm3": 20.68, "volume_Å3_per_atom": 15.7, "magnetic_order": "none", "formation_energy_with_spin_orbit_eV_per_atom": 0.019, "band_gap_with_spin_orbit_eV": 0.0, "states_at_fermi_level_with_spin_orbit_per_eV_per_atom": 1.25, "dimensions_of_bonding": 3, "is_polar": false, "nearest_neighbours_Å": {"Au–Au": 2.79, "Pt–Pt": 2.79}, "neighbours": {"Pt1": "12 Pt at 2.79 Å [cuboctahedron]", "Pt2": "9 Pt at 2.79 Å and 3 Au at 2.88 Å [cuboctahedron]", "Au": "6 Au at 2.79 Å and 6 Pt at 2.88 Å [cuboctahedron]"}, "lowest_mixture_of_other_formulas": [{"formula": "Pt", "share_of_atoms": 0.8}, {"formula": "Au", "share_of_atoms": 0.2}], "energy_above_that_mixture_meV_per_atom": 25}, "structure": {"cell": {"a": 2.795, "c": 34.812}, "sites": [["Pt", "6c", 0, 0, 0.1993], ["Pt", "6c", 0, 0, 0.4018], ["Au", "3a", 0, 0, 0]], "relaxed_in": "r²SCAN", "before_relaxation": {"source": "a guess, made by putting other elements into another crystal's structure, and relaxing or resizing it with learned potentials", "space_group": "R-3m", "cell": {"a": 2.804, "c": 34.84}, "sites": [["Pt", "6c", 0, 0, 0.1991], ["Pt", "6c", 0, 0, 0.402], ["Au", "3a", 0, 0, 0]]}}, "notes_on_the_results": {"notes": ["The relaxed crystal is itself among the listed phases, one built by analogy with a form of Pt₄Ag.", "Weak moments appear on a coarse mesh of k-points, but not on the finest.", "Spin–orbit coupling's change in the states at the Fermi level is so large that it may come from a sharp peak in the density of states, and is then unreliable."]}, "run_times": {"relaxation_and_ground_state": ["The learned potential PET-MAD, first guess at the structure, which DFT may not use (5 atoms): 10 s on 4 vCPUs (AMD EPYC).", "r²SCAN single point, 19 runs: from 5 s (5 atoms, 400 k-points, light settings) to 34 s (5 atoms, 1,323 k-points, spin-polarised) on 4 vCPUs (AMD EPYC), summing to 4.9 min.", "r²SCAN single point, 8 runs (10 atoms, spin-polarised, light settings): from 11 s (200 k-points) to 13 s (256 k-points) on 16 vCPUs (AMD EPYC), summing to 92 s.", "r²SCAN relaxation, 3 runs (5 atoms, 5 steps): from 7 s (1,323 k-points) to 12 s (675 k-points, spin-polarised) on 16 vCPUs (AMD EPYC), summing to 30 s.", "r²SCAN single point with band energies (5 atoms, 675 k-points, bands at 280 k-points): 17 s on 4 vCPUs (AMD EPYC).", "r²SCAN single point with density of states (5 atoms, 256 k-points, 2,048-point k-mesh for the density of states): 12 s on 4 vCPUs (AMD EPYC).", "r²SCAN+SOC single point with density of states (5 atoms, 256 k-points, 2,048-point k-mesh for the density of states): 12 s on 16 vCPUs (AMD EPYC).", "Together these used 58 vCPU-minutes."]}}